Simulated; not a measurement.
{"material": "amorphous SiO₂/largely crystalline HfO₂ with an oxide layer of 50% Li and 50% Ta", "family": "dipole layers between amorphous silica and largely crystalline hafnia", "design": {"dopant": "Li", "codopant": "Ta", "share": 50}, "added_cations_1e14_per_cm2": {"Li": 3.63, "Ta": 3.63}, "method": "Learned potentials made this structure. NEP89 quenched the two films, and PET-MAD relaxed them, and then, with every mass set to 25 u, melted the middle of the stack at 5000 K, held it at 3200 K for 4.5 ps, cooled it to 1400 K in 9 ps and then to 100 K, and relaxed it. r²SCAN at 500 eV (PAW, Γ point, dipole correction) then relaxed it for up to 12 steps, towards 0.12 eV/Å. Atoms tagged 0 stayed where the potentials put them, and those tagged 2 moved as one body. The undoped stacks' and crystalline oxides' values were calculated beforehand in the DFT code, with the same PAW files. A threshold shift is the vacuum step of a blank, which is the same stack with a layer of HfO₂, less this stack's.", "check_against_measurements": "This method missed its check: for six elements, differences between mean shifts were 0.32 V off, where 0.25 was allowed and predicting no change gives 0.44. That supports a large change's direction, and not its size. The other quantities are unchecked. No measured shift was compared for Li.", "limits": "There is no silicon channel, gate metal or fixed charge, and the layer was put at the interface by hand. The potentials have no explicit long-range electrostatics. PET-MAD's energies favour large dipoles more than r²SCAN's do, so it probably exaggerates differences between layers. The slab's free faces can set its gap. The melt's height is fixed by an assumed volume for each oxide, which the added thickness mostly repeats.", "note": "This is one small glass. Its step scatters from glass to glass by 0.6 to 1.2 V, depending on the layer, so only the mean of many is a prediction. A state's shares are as the DFT code divides it among the atoms, and another division would give other shares.", "zero_of_the_shifts": "The blank only adds HfO₂ to HfO₂, which should shift nothing, yet its vacuum step lies 0.26 ± 0.05 V from that of the stack with no layer, for an unknown cause. So the zero of these shifts is unsure by about that much, and those from the blank were mostly more negative than the measured ones.", "threshold_shift_of_all_cells_V": {"mean": -0.584, "standard_error": 0.069, "cells": 128, "mean_from_the_stack_with_no_layer": -0.319}, "r2SCAN": {"vacuum_step_hafnia_less_silica_eV": 0.364, "slab_gap_eV": 3.25, "highest_filled_state_shares": {"Si": 0.0, "O": 0.96, "Hf": 0.04, "Li": 0.0, "Ta": 0.0}, "lowest_empty_state_shares": {"Si": 0.02, "O": 0.34, "Hf": 0.08, "Li": 0.0, "Ta": 0.56}, "threshold_shift_V": -1.991, "largest_force_left_eV_per_angstrom": 0.11, "dopants": {"Li": {"effective_coordination_number": 2.69, "oxygen_bond_angstrom": 1.937, "share_of_its_oxygens_on_Si": 0.4, "share_of_its_oxygens_on_Hf": 0.8}, "Ta": {"effective_coordination_number": 5.21, "oxygen_bond_angstrom": 1.966, "share_of_its_oxygens_on_Si": 0.36, "share_of_its_oxygens_on_Hf": 0.73}}, "Si_O_Si_bridges": 40, "oxygens_on_one_Si": 16, "O_O_bonds": 0}, "structure_from_the_learned_potentials": {"cell_angstrom": [10.5, 10.5, 29.0], "elements": "Si Si O O Si O O Si O Si Si Si O O O O Si Si O O O O Si O O O O O Si O Si O O O O O Si O Si O Si O O O O O O O O O Si O Si Si Si Si O Si O O O O O Si Si O O O O O O Si O O O O O O Hf O O O O O Hf O O Hf O Hf O O Hf O O O Hf Hf O Hf Hf O O Hf O O O O Hf Hf O Hf Hf Hf O O O O Hf O O O O O O O Hf O Hf Hf O O Hf O O O O Hf Hf Hf O Hf O O Li O O Ta O O O O O O Li Li O O Ta Li O Ta Ta O", "tags": "10011110111001011101001010100101101010011100011111101000111000010011101011221221211222222111112112122221121222212121111222111111212221212121112211111111111111111111", "positions_angstrom": [[5.148, 2.08, 17.891], [10.06, 7.42, 6.493], [2.42, 7.739, 7.631], [3.628, 8.059, 10.006], [7.832, 2.498, 11.597], [0.723, 3.446, 9.778], [5.462, 5.125, 12.372], [6.4, 3.985, 7.039], [5.476, 9.854, 10.35], [1.637, 8.974, 14.008], [1.653, 3.433, 14.103], [7.18, 6.887, 6.186], [9.618, 8.591, 7.545], [3.754, 9.65, 12.24], [2.889, 2.609, 8.555], [0.781, 9.629, 10.282], [0.221, 3.576, 11.341], [7.434, 4.899, 9.67], [6.654, 5.325, 6.097], [9.453, 2.59, 11.564], [2.307, 5.9, 5.836], [6.117, 7.909, 5.456], [4.1, 4.425, 11.748], [0.992, 3.598, 7.029], [4.26, 4.307, 10.116], [8.722, 7.001, 5.627], [10.324, 5.105, 11.802], [6.251, 1.048, 8.603], [8.091, 9.01, 7.909], [4.043, 2.889, 12.279], [3.432, 8.661, 8.481], [1.26, 8.186, 12.608], [2.79, 8.119, 14.761], [0.709, 1.144, 8.477], [7.242, 3.67, 10.679], [4.889, 4.062, 7.609], [9.25, 6.17, 11.223], [2.571, 5.163, 8.31], [4.986, 8.916, 6.081], [5.531, 7.734, 11.926], [1.699, 0.276, 9.566], [7.793, 8.097, 14.13], [0.806, 8.001, 5.589], [0.138, 6.085, 7.254], [6.625, 2.439, 6.458], [5.52, 8.782, 15.691], [6.336, 6.037, 10.055], [0.263, 8.957, 14.949], [7.163, 2.674, 13.028], [8.886, 5.582, 9.771], [6.299, 6.315, 11.673], [2.778, 10.134, 8.474], [0.173, 8.852, 11.556], [1.266, 2.675, 8.364], [3.678, 4.028, 8.676], [6.469, 0.862, 6.978], [2.912, 5.471, 11.933], [4.572, 8.821, 11.174], [6.485, 2.981, 18.157], [7.447, 4.266, 8.238], [7.717, 10.283, 6.922], [4.834, 8.659, 7.687], [3.55, 8.438, 5.394], [6.766, 0.153, 9.856], [1.484, 5.181, 7.084], [7.299, 7.582, 7.672], [2.387, 1.028, 10.848], [7.876, 9.546, 9.41], [2.454, 4.758, 14.7], [5.354, 0.035, 6.054], [7.879, 6.308, 12.099], [2.321, 7.546, 6.016], [6.715, 9.416, 17.963], [5.512, 1.228, 16.496], [3.616, 4.341, 23.555], [6.061, 7.836, 23.602], [10.382, 2.565, 19.32], [6.38, 6.084, 21.79], [7.497, 0.836, 22.07], [0.192, 9.577, 18.716], [3.66, 6.08, 21.594], [4.066, 8.969, 18.561], [9.636, 0.749, 15.206], [8.914, 9.583, 21.593], [7.498, 4.335, 22.076], [8.868, 7.836, 23.551], [3.614, 0.836, 23.545], [2.249, 7.833, 22.072], [6.056, 0.831, 23.595], [0.087, 10.115, 16.781], [5.295, 3.778, 15.627], [0.784, 1.574, 17.015], [5.788, 9.782, 19.592], [2.08, 9.461, 17.09], [8.862, 0.838, 23.547], [0.203, 3.413, 14.889], [8.361, 6.235, 19.432], [10.162, 6.083, 23.179], [2.76, 6.52, 17.398], [2.249, 4.335, 22.076], [4.914, 9.582, 23.174], [6.379, 2.586, 21.788], [1.134, 9.584, 21.792], [7.118, 4.371, 16.597], [7.521, 0.72, 19.967], [6.06, 4.331, 23.606], [10.189, 6.349, 18.791], [8.908, 2.589, 21.594], [4.911, 6.082, 23.182], [2.246, 0.836, 22.074], [3.659, 2.592, 21.595], [3.5, 4.736, 16.432], [7.501, 7.833, 22.076], [8.436, 2.499, 19.352], [1.13, 6.083, 21.785], [7.226, 0.177, 14.506], [7.488, 7.956, 19.982], [4.95, 6.357, 16.339], [1.726, 2.676, 18.767], [8.866, 4.341, 23.552], [3.662, 9.581, 21.589], [1.129, 2.584, 21.785], [2.241, 0.753, 19.709], [2.019, 7.78, 19.874], [7.832, 4.366, 19.942], [4.989, 0.994, 19.072], [7.297, 0.202, 16.621], [8.988, 3.777, 17.397], [10.161, 9.583, 23.181], [6.979, 7.359, 15.944], [0.811, 7.832, 23.602], [0.805, 0.836, 23.603], [4.911, 2.584, 23.181], [2.109, 4.294, 19.949], [0.809, 4.332, 23.602], [7.382, 6.2, 17.655], [3.618, 7.834, 23.544], [3.829, 8.111, 16.557], [10.16, 2.584, 23.179], [1.565, 5.911, 18.924], [7.392, 5.638, 15.143], [5.988, 2.202, 14.493], [6.385, 9.582, 21.782], [8.908, 6.086, 21.593], [2.49, 6.352, 13.461], [4.781, 0.84, 13.686], [9.92, 7.586, 10.943], [2.13, 9.486, 19.039], [7.401, 1.049, 11.011], [7.756, 2.579, 15.62], [8.636, 9.088, 16.279], [1.312, 3.199, 12.5], [2.633, 2.201, 14.365], [9.629, 9.708, 12.481], [5.487, 9.588, 13.942], [2.631, 6.287, 10.306], [1.842, 0.017, 13.637], [8.808, 1.072, 17.624], [3.166, 1.13, 12.722], [8.944, 9.649, 19.743], [1.675, 4.294, 17.476], [8.834, 9.591, 14.22], [9.713, 2.481, 16.183], [3.794, 2.982, 17.732]]}, "structure_after_r2SCAN": {"cell_angstrom": [10.5, 10.5, 29.0], "elements": "Si Si O O Si O O Si O Si Si Si O O O O Si Si O O O O Si O O O O O Si O Si O O O O O Si O Si O Si O O O O O O O O O Si O Si Si Si Si O Si O O O O O Si Si O O O O O O Si O O O O O O Hf O O O O O Hf O O Hf O Hf O O Hf O O O Hf Hf O Hf Hf O O Hf O O O O Hf Hf O Hf Hf Hf O O O O Hf O O O O O O O Hf O Hf Hf O O Hf O O O O Hf Hf Hf O Hf O O Li O O Ta O O O O O O Li Li O O Ta Li O Ta Ta O", "tags": "10011110111001011101001010100101101010011100011111101000111000010011101011221221211222222111112112122221121222212121111222111111212221212121112211111111111111111111", "positions_angstrom": [[4.856, 2.071, 17.675], [10.06, 7.42, 6.493], [2.42, 7.739, 7.631], [3.626, 8.032, 9.983], [7.758, 2.49, 11.574], [0.702, 3.454, 9.744], [5.466, 5.195, 12.353], [6.4, 3.985, 7.039], [5.404, 9.903, 10.357], [1.45, 8.929, 13.918], [1.477, 3.398, 14.034], [7.18, 6.887, 6.186], [9.618, 8.591, 7.545], [3.619, 9.573, 12.201], [2.889, 2.609, 8.555], [0.751, 9.623, 10.225], [0.183, 3.586, 11.292], [7.399, 4.846, 9.687], [6.654, 5.325, 6.097], [9.373, 2.667, 11.51], [2.307, 5.9, 5.836], [6.117, 7.909, 5.456], [4.111, 4.455, 11.776], [0.992, 3.598, 7.029], [4.248, 4.212, 10.145], [8.722, 7.001, 5.627], [10.385, 5.126, 11.803], [6.251, 1.048, 8.603], [8.091, 9.01, 7.909], [4.134, 2.987, 12.514], [3.432, 8.661, 8.481], [1.102, 8.146, 12.513], [2.565, 8.053, 14.663], [0.709, 1.144, 8.477], [7.089, 3.596, 10.624], [4.889, 4.062, 7.609], [9.27, 6.135, 11.191], [2.571, 5.163, 8.31], [4.986, 8.916, 6.081], [5.562, 7.783, 11.876], [1.681, 0.266, 9.541], [7.7, 8.045, 14.011], [0.806, 8.001, 5.589], [0.138, 6.085, 7.254], [6.625, 2.439, 6.458], [5.25, 8.644, 15.437], [6.358, 6.044, 10.039], [0.073, 8.992, 14.82], [7.079, 2.677, 12.982], [8.897, 5.406, 9.812], [6.324, 6.36, 11.655], [2.778, 10.134, 8.474], [0.055, 8.826, 11.441], [1.266, 2.675, 8.364], [3.678, 4.028, 8.676], [6.469, 0.862, 6.978], [2.905, 5.484, 11.896], [4.53, 8.822, 11.16], [6.195, 2.973, 17.97], [7.447, 4.266, 8.238], [7.717, 10.283, 6.922], [4.834, 8.659, 7.687], [3.55, 8.438, 5.394], [6.731, 0.141, 9.861], [1.484, 5.181, 7.084], [7.299, 7.582, 7.672], [2.369, 1.043, 10.802], [7.827, 9.52, 9.408], [2.229, 4.747, 14.579], [5.354, 0.035, 6.054], [7.907, 6.305, 12.062], [2.321, 7.546, 6.016], [6.458, 9.543, 17.628], [5.232, 1.292, 16.237], [3.242, 4.398, 23.364], [5.688, 7.892, 23.411], [10.062, 2.663, 19.128], [6.008, 6.14, 21.599], [7.124, 0.892, 21.879], [-0.027, 9.636, 18.546], [3.287, 6.137, 21.403], [3.843, 8.926, 18.416], [9.343, 0.788, 15.085], [8.541, 9.64, 21.402], [7.125, 4.391, 21.885], [8.495, 7.892, 23.36], [3.241, 0.893, 23.354], [1.876, 7.889, 21.881], [5.683, 0.888, 23.404], [-0.117, 10.171, 16.636], [4.983, 3.861, 15.469], [0.525, 1.644, 16.851], [5.62, 9.773, 19.328], [1.887, 9.545, 16.944], [8.489, 0.894, 23.356], [-0.024, 3.385, 14.684], [8.04, 6.296, 19.284], [9.789, 6.14, 22.988], [2.414, 6.571, 17.222], [1.876, 4.391, 21.885], [4.541, 9.638, 22.983], [6.006, 2.642, 21.597], [0.761, 9.641, 21.601], [6.799, 4.441, 16.46], [7.213, 0.757, 19.758], [5.687, 4.387, 23.415], [9.865, 6.41, 18.652], [8.535, 2.645, 21.403], [4.538, 6.138, 22.991], [1.873, 0.892, 21.883], [3.286, 2.648, 21.404], [3.218, 4.766, 16.357], [7.128, 7.89, 21.884], [8.114, 2.558, 19.188], [0.757, 6.139, 21.594], [7.024, 0.107, 14.268], [7.092, 8.03, 19.763], [4.695, 6.309, 16.383], [1.421, 2.727, 18.634], [8.493, 4.398, 23.361], [3.289, 9.638, 21.398], [0.756, 2.64, 21.594], [1.93, 0.822, 19.551], [1.711, 7.832, 19.69], [7.484, 4.428, 19.738], [4.684, 0.949, 18.807], [7.107, 0.386, 16.332], [8.702, 3.882, 17.179], [9.788, 9.639, 22.99], [6.8, 7.428, 15.805], [0.438, 7.888, 23.411], [0.432, 0.892, 23.412], [4.538, 2.64, 22.99], [1.779, 4.365, 19.773], [0.436, 4.388, 23.411], [7.147, 6.253, 17.487], [3.245, 7.891, 23.353], [3.606, 8.082, 16.468], [9.787, 2.641, 22.988], [1.238, 5.976, 18.751], [7.09, 5.675, 14.99], [5.618, 2.384, 14.253], [6.012, 9.639, 21.591], [8.535, 6.142, 21.402], [2.329, 6.336, 13.407], [4.594, 0.791, 13.586], [9.885, 7.543, 10.752], [1.927, 9.542, 18.892], [7.408, 1.016, 11.002], [7.43, 2.59, 15.492], [8.442, 9.173, 16.124], [1.299, 3.111, 12.397], [2.458, 2.164, 14.348], [9.477, 9.669, 12.314], [5.302, 9.567, 13.817], [2.556, 6.337, 10.33], [1.679, -0.021, 13.524], [8.563, 1.188, 17.469], [2.986, 1.103, 12.71], [8.766, 9.759, 19.574], [1.366, 4.331, 17.32], [8.648, 9.591, 14.068], [9.439, 2.55, 16.046], [3.513, 3.006, 17.571]]}, "run_times": ["melt and quench of 2 cells with the learned potential PET-MAD, 64 runs (164 atoms): 1,994 to 6,087 s each on 4 vCPUs (AMD EPYC, Intel Xeon).", "r²SCAN relaxation, 128 runs (164 atoms): 133 to 857 s each on 16 vCPUs (AMD EPYC, Intel Xeon).", "HSE06 single point, 4 runs (164 atoms): 592 to 781 s each on 16 vCPUs (AMD EPYC, Intel Xeon)."]}